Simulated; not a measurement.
{"formula": "Ca2AgZn", "space_group": "Amm2", "property": "relaxed structure and formation energy", "method": {"name": "r²SCAN", "program": "dft", "known_error": "On alloys and other crystals with few anions or none in our tests, it missed measured formation enthalpies by 0.05 eV per atom and volumes by 1.5% on average. Its competing phases and elements may have used one too. Put on one zero, their energies agreed within 0.13 meV per atom in nine of ten, but about one magnetic run in fifty ended in another state."}, "notes": ["A learned potential took the relaxation's first steps, and DFT finished it. No distortion of lower symmetry was looked for, except any that an order of spins or orbitals brings, so the crystal may be unstable against one.", "The hull is built from a list of measured and predicted phases of these elements, in the same method. Most of those were relaxed by a learned potential and then loosely by DFT, which in a few left the potential's cell as it was.", "In our tests the cohesive energies of 22 transition metals missed by 0.4 eV per atom on average, and a compound carries its elements' errors in proportion.", "The states at the Fermi level are averaged over about 0.1 eV.", "A label such as Ca1 counts that element's sites, in the structure's order.", "The formation energy is relative to fcc Ca, fcc Ag and hcp Zn.", "Our list of phases has no other structure of this formula, so none was compared."], "values": {"formation_energy_eV_per_atom": -0.276, "energy_above_hull_meV_per_atom": 10, "cohesive_energy_eV_per_atom": 2.4, "band_gap_eV": 0.0, "states_at_fermi_level_per_eV_per_atom": 0.63, "unenhanced_sommerfeld_coefficient_mJ_per_K2_per_mol_of_atoms": 1.48, "density_g_per_cm3": 3.96, "volume_Å3_per_atom": 26.56, "magnetic_order": "none", "dimensions_of_bonding": 3, "is_polar": true, "nearest_neighbours_Å": {"Ag–Zn": 2.7, "Ca–Ag": 3.16, "Ca–Zn": 3.18}, "neighbours": {"Ca1": "3 Ag (2 at 3.16 and 1 at 3.28 Å), 4 Zn at 3.19 Å and 6 Ca (4 at 3.89 and 2 at 3.95 Å)", "Ca2": "3 Zn (2 at 3.18 and 1 at 3.26 Å), 4 Ag at 3.20 Å and 6 Ca (4 at 3.89 and 2 at 3.95 Å)", "Ag": "2 Zn at 2.70 Å (112° apart) and 7 Ca (2 at 3.16, 4 at 3.20 and 1 at 3.28 Å)", "Zn": "2 Ag at 2.70 Å (112° apart) and 7 Ca (2 at 3.18, 4 at 3.19 and 1 at 3.26 Å)"}, "lowest_mixture_of_other_formulas": [{"formula": "Ca5Ag3", "space_group": "I4/mcm", "share_of_atoms": 0.5, "formation_energy_eV_per_atom": -0.257, "structure_is_from": "the Materials Project"}, {"formula": "CaZn2", "space_group": "Imma", "share_of_atoms": 0.375, "formation_energy_eV_per_atom": -0.318, "structure_is_from": "the Materials Project"}, {"formula": "CaAg", "space_group": "Cmcm", "share_of_atoms": 0.125, "formation_energy_eV_per_atom": -0.306, "structure_is_from": "the Materials Project"}], "energy_above_that_mixture_meV_per_atom": 10}, "structure": {"cell": {"a": 4.481, "b": 4.196, "c": 11.301}, "sites": [["Ca", "2a", 0, 0, 0], ["Ca", "2b", 0.5, 0, 0.2881], ["Ag", "2a", 0, 0, 0.7096], ["Zn", "2b", 0.5, 0, 0.577]], "relaxed_in": "r²SCAN", "before_relaxation": {"source": "a calculated one, made by putting other elements into a structure from the Materials Project or the Crystallography Open Database and relaxing it with the learned potential PET-OMat", "space_group": "Amm2", "cell": {"a": 4.575, "b": 4.135, "c": 11.449}, "sites": [["Ca", "2a", 0, 0, 0], ["Ca", "2b", 0.5, 0, 0.288], ["Ag", "2a", 0, 0, 0.7112], ["Zn", "2b", 0.5, 0, 0.5748]]}}, "notes_on_the_results": {"notes": ["The relaxed crystal is itself among the listed phases, one from OQMD.", "No lower state came from starting with parallel or opposed spins. The first, coarse run had moments, which died in the relaxation."]}, "run_times": {"relaxation_and_ground_state": ["The learned potential PET-MAD, first guess at the structure, which DFT may not use (4 atoms): 13 s on 4 vCPUs (Intel Xeon).", "r²SCAN single point, 9 runs: from 8 s (4 atoms, 320 k-points, light settings) to 51 s (8 atoms, 160 k-points, spin-polarised, light settings) on 4 vCPUs (AMD EPYC), summing to 3.4 min.", "r²SCAN single point, 2 runs (8 atoms, 192 k-points, spin-polarised, light settings): 20 to 21 s each on 16 vCPUs (AMD EPYC).", "r²SCAN relaxation, 3 runs (4 atoms, 5 steps): from 18 s to 27 s (both of those: 420 k-points, spin-polarised) on 16 vCPUs (AMD EPYC), summing to 71 s.", "r²SCAN single point with band energies (4 atoms, 400 k-points, bands at 351 k-points): 23 s on 4 vCPUs (AMD EPYC).", "Together these used 46 vCPU-minutes."]}}